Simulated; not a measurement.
{"formula": "NH4PO2F2", "space_group": "Pnma", "property": "effective masses", "method": {"name": "r²SCAN+rVV10 without spin–orbit coupling or phonons, as the bare bands' conductivity masses, averaged over each edge's carriers at 300 K", "program": "The DFT code and BoltzTraP2 26.3.1"}, "notes": ["A carrier's mass is the harmonic mean over directions.", "The distance to the next band is the least at one k-point, among the states within 0.1 eV of the edge.", "Values are capped at 50 mₑ. A heavier mass is only rough, and the interpolation's noise can make it far too light.", "Coordinates of k are in the reciprocal axes of the conventional cell.", "The remaining notes are on the crystal's structure and ground state.", "In a crystal of molecules, the gap in r²SCAN+rVV10 was typically 35 to 45% narrower than by G₀W₀ in our tests."], "caution": "Some of these results are doubtful; see the notes after them.", "structure": {"cell": {"a": 7.666, "b": 6.474, "c": 7.73}, "sites": [["N", "4c", 0.1152, 0.25, 0.1404], ["H", "4c", 0.1384, 0.25, 0.0103], ["H", "4c", 0.2311, 0.25, 0.2046], ["H", "8d", 0.0431, 0.1205, 0.1734], ["P", "4c", 0.1228, 0.25, 0.6718], ["O", "8d", 0.1219, 0.052, 0.7673], ["F", "4c", 0.2807, 0.25, 0.5434], ["F", "4c", 0.4734, 0.25, 0.9661]], "relaxed_in": "r²SCAN+rVV10", "starting_structure": "a measured one from the Crystallography Open Database"}, "values": {"electron_mass_mₑ": 0.55, "electron_masses_by_direction_mₑ": {"along a": 0.53, "along c": 0.56, "along b": 0.57}, "electron_density_of_states_mass_mₑ": 0.55, "effective_density_of_conduction_states_at_300_K_per_cm3": 1e+19, "conduction_bottom_at": "Γ", "distance_to_the_next_conduction_band_eV": 1.93, "hole_mass_mₑ": 13, "hole_masses_by_direction_mₑ": {"along b": 7.7, "along c": 9.9, "along a": "over 50"}, "hole_density_of_states_mass_mₑ": 14, "effective_density_of_valence_states_at_300_K_per_cm3": 1.3e+21, "valence_top_at": "zone-boundary point k = (0.5, 0, 0.5)", "distance_to_the_next_valence_band_eV": 0.0}, "ground_state": {"method": "r²SCAN+rVV10", "program": "dft", "energy_above_hull_meV_per_atom": 0, "magnetic_order": "none"}, "notes_on_the_results": {"notes": ["Holes, whose edge lies at the zone-boundary point k = (0.5, 0, 0.5): 7.74 mₑ along b, 9.89 along c and 110 along a, with a harmonic mean of 12.5. Their density-of-states mass, with all bands and valleys, is 14.2 mₑ. Two bands meet at the edge, to within 5 meV.", "The remaining notes are on the crystal's structure and ground state.", "Its volume ends 7% smaller than in the measured structure from which it began. The calculation leaves out thermal and zero-point expansion."], "on_the_method": {"known_error": "We have no test on crystals of molecules or on bands as narrow as its holes', whose masses depend strongly on the functional, and whose real carriers often hop as small polarons."}}, "run_times": {"this_property": ["r²SCAN+rVV10 single point with band energies, 5 runs (40 atoms, 36 k-points): from 12 s (bands at 35 k-points) to 27 s (bands at 320 k-points) on 16 vCPUs, summing to 1.7 min.", "BoltzTraP2, band interpolation and Boltzmann transport (40 atoms, 8 bands, 237 irreducible k-points): 4 s on 4 vCPUs (Intel Xeon).", "Together these used 27 vCPU-minutes."]}}